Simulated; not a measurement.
{"formula": "Ru3Sn7", "space_group": "Im-3m", "property": "surface energy and work function", "of": {"face": "(1 0 0)", "termination": "half a plane of Sn, with RuSn4 at 0.85 Å beneath it as cut"}, "method": {"name": "r²SCAN on a slab", "program": "dft", "known_error": "In our r²SCAN tests, work functions were 0.2 eV too low on average and up to 0.7 (37 faces of 16 crystals), and five elements' mean surface energies within 21% of measurement; compounds' are untested."}, "notes": ["The surface stress is rough: in our test on one face of a metal, it went from 0.8 to 1.9 N/m with the mesh and the thickness.", "The cut leaves half of one plane on each side, and a face that ends in a whole plane can have very different values.", "The cut breaks 13.6 Ru–Sn (2.75 to 2.76 Å) and 9.1 Sn–Sn (2.91 to 3.32 Å) bonds per nm², for the two new faces together.", "The slab is bare and stoichiometric. A learned potential (PET-OMat) chose its cut and starting positions, from which r²SCAN relaxed it. A reconstruction may have been missed, and no other thickness was tried.", "The values leave out spin–orbit coupling."], "structure": {"cell": {"a": 9.397}, "sites": [["Ru", "12e", 0.345, 0, 0], ["Sn", "12d", 0.25, 0, 0.5], ["Sn", "16f", 0.1606, 0.1606, 0.1606]], "relaxed_in": "r²SCAN", "starting_structure": "a measured one from the Crystallography Open Database", "slab": {"atoms": 60, "thickness_A": 14.1, "surface_cell": {"a": 9.4, "b": 9.4, "gamma": 90.0}}}, "values": {"surface_energy_J_per_m2": 1.26, "work_function_eV": 4.37, "tensile_surface_stress_averaged_over_directions_N_per_m": -0.9, "outer_atoms_move_out_from_slab_middle_A": {"Sn": -0.01}}, "ground_state": {"method": "r²SCAN", "program": "dft", "energy_above_hull_meV_per_atom": 0, "magnetic_order": "none"}, "notes_on_the_results": {"notes": ["Another cut of this face gives 1.27 J/m², as the mean of its two sides."]}, "run_times": {"this_property": ["The learned potential PET-OMat, first guess at the structure, which DFT may not use (20 atoms): 13 s on 4 vCPUs (AMD EPYC).", "The learned potential PET-OMat, screening and relaxations of candidate slabs, 3 runs (at most 112 atoms): from 46 s (1 face) to 2.9 min (7 faces) on 16 vCPUs, summing to 4.5 min.", "r²SCAN relaxation in a fixed cell, 5 runs (cell with vacuum): from 43 s (40 atoms, 25 k-points, 6 steps) to 2.1 min (80 atoms, 12 k-points, 5 steps) on 16 vCPUs (AMD EPYC), summing to 6.7 min.", "r²SCAN single point, 9 runs: from 28 s (20 atoms, 490 k-points) to 3.3 min (20 atoms, 600 k-points) on 16 vCPUs (AMD EPYC), summing to 13 min.", "Together these used 6.5 vCPU-hours.", "These runs were for 5 cuts of its faces together."]}}